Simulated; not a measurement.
{"formula": "CsGa(SO4)2", "space_group": "P-3", "property": "band gap", "method": {"name": "HSE06, without phonons or spin–orbit coupling, but for the values that name the coupling", "program": "dft"}, "caution": "The crystal's structure or ground state is in some doubt; see the notes after the results.", "values": {"band_gap_eV": 7.04, "gap_type": "indirect", "valence_top_at": "A", "conduction_bottom_at": "Γ", "least_direct_gap_eV": 7.17, "least_direct_gap_at": "Γ", "band_gap_with_spin_orbit_eV": 7.02}, "structure": {"cell": {"a": 4.812, "c": 8.91}, "sites": [["Cs", "1a", 0, 0, 0], ["Ga", "1b", 0, 0, 0.5], ["S", "2d", "1/3", "2/3", 0.3147], ["O", "2d", "1/3", "2/3", 0.1516], ["O", "6g", 0.0657, 0.356, 0.37]], "relaxed_in": "r²SCAN", "starting_structure": "a calculated one from the Open Quantum Materials Database"}, "ground_state": {"method": "r²SCAN", "program": "dft", "energy_above_hull_meV_per_atom": 0, "band_gap_eV": 5.8, "magnetic_order": "none"}, "notes_on_the_results": {"notes": ["The gap with spin–orbit coupling is HSE06's, less the 0.02 eV that the coupling takes from the gap in r²SCAN on this structure.", "The remaining notes are on the crystal's structure and ground state.", "Learned potentials relaxed some other structures of this formula and put them higher, and DFT didn't calculate them, so one may still be lower."], "on_the_method": {"known_error": "In our tests on 19 crystals other than halides to which it gave over 6 eV, HSE06 missed the measured gap, mostly an edge of absorption, by 0.65 eV on average, and was usually too narrow."}}, "run_times": {"this_property": ["HSE06 single point with band energies (12 atoms, 36 k-points, bands at 2 k-points): 17 s on 16 vCPUs (Intel Xeon).", "r²SCAN+SOC single point with band energies (12 atoms, 75 k-points, with a search for the band edges over many further k-points): 11 s on 16 vCPUs (Intel Xeon).", "Together these used 7.5 vCPU-minutes.", "Of these, the runs added for a study of the band edges with spin–orbit coupling (methods run: r²SCAN+SOC) used 2.9 vCPU-minutes.", "A calculation may also rest on runs that weren't added for it."]}}